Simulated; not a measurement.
{"formula": "PtVSe5", "space_group": "Cmcm", "property": "relaxed structure and formation energy", "method": {"name": "r²SCAN+rVV10", "program": "dft", "known_error": "On layered crystals in our tests, it missed measured formation enthalpies by 0.08 eV per atom and volumes by 1.9% on average. Its competing phases and elements may have used any of our builds. Put on one zero, their energies agreed within 0.13 meV per atom in nine of ten, but about one magnetic run in fifty ended in another state."}, "notes": ["The values with spin–orbit coupling rest on a further run, with no atom moved. All the others leave it out.", "The hull is built from a list of measured and predicted phases of these elements, in the same method. Most of those were relaxed by a learned potential and then loosely by DFT, which in a few left the potential's cell as it was.", "In our tests the cohesive energies of 22 transition metals missed by 0.4 eV per atom on average, and a compound carries its elements' errors in proportion.", "The states at the Fermi level are averaged over about 0.1 eV.", "A label such as Se1 counts that element's sites, in the structure's order.", "The formation energy is relative to fcc Pt, bcc V and trigonal Se.", "Our list of phases has no other structure of this formula, so none was compared."], "values": {"formation_energy_eV_per_atom": -0.462, "energy_above_hull_meV_per_atom": 96, "cohesive_energy_eV_per_atom": 3.97, "band_gap_eV": 0.0, "states_at_fermi_level_per_eV_per_atom": 0.21, "unenhanced_sommerfeld_coefficient_mJ_per_K2_per_mol_of_atoms": 0.49, "density_g_per_cm3": 7.12, "volume_Å3_per_atom": 21.36, "magnetic_order": "none", "formation_energy_with_spin_orbit_eV_per_atom": -0.458, "band_gap_with_spin_orbit_eV": 0.0, "states_at_fermi_level_with_spin_orbit_per_eV_per_atom": 0.21, "dimensions_of_bonding": 2, "is_polar": false, "nearest_neighbours_Å": {"Pt–Se": 2.49, "V–Se": 2.52}, "neighbours": {"Pt": "6 Se (2 at 2.49 and 4 at 2.50 Å) [PtSe₆ octahedron, angles 82 to 98°]", "V": "8 Se (2 at 2.52, 4 at 2.57 and 2 at 2.67 Å)", "Se1": "2 V at 2.52 Å (85° apart) and 4 Se at 2.95 Å", "Se2": "1 Pt at 2.49 Å, 2 V at 2.57 Å and 1 Se at 2.78 Å", "Se3": "2 Pt at 2.50 Å, 1 V at 2.67 Å and 2 Se at 2.95 Å"}, "shortest_distances_of_other_pairs_Å": {"Pt–Pt": 3.41, "V–V": 3.41, "Pt–V": 3.94}, "lowest_mixture_of_other_formulas": [{"formula": "PtSe2", "space_group": "P-3m1", "share_of_atoms": 0.429, "formation_energy_eV_per_atom": -0.443, "structure_is_from": "the Materials Project"}, {"formula": "V2Se9", "space_group": "C2/c", "share_of_atoms": 0.379, "formation_energy_eV_per_atom": -0.471, "structure_is_from": "the Materials Project"}, {"formula": "V5Se8", "space_group": "C2/m", "share_of_atoms": 0.192, "formation_energy_eV_per_atom": -0.987, "structure_is_from": "the Materials Project"}], "energy_above_that_mixture_meV_per_atom": 96}, "structure": {"cell": {"a": 3.41, "b": 12.367, "c": 14.184}, "sites": [["Pt", "4a", 0, 0, 0], ["V", "4c", 0, 0.4922, 0.25], ["Se", "4c", 0, 0.8426, 0.25], ["Se", "8f", 0, 0.0999, 0.1521], ["Se", "8f", 0, 0.3885, 0.085]], "relaxed_in": "r²SCAN+rVV10", "before_relaxation": {"source": "a guess, made by putting other elements into a structure that a learned potential had relaxed, and scaling its cell", "space_group": "Cmcm", "cell": {"a": 3.458, "b": 12.856, "c": 14.356}, "sites": [["Pt", "4a", 0, 0, 0], ["V", "4c", 0, 0.4914, 0.25], ["Se", "4c", 0, 0.8367, 0.25], ["Se", "8f", 0, 0.1, 0.1482], ["Se", "8f", 0, 0.3968, 0.0831]]}}, "notes_on_the_results": {"notes": ["DFT reaches this structure both by itself and after a learned potential has taken the relaxation's first steps. No distortion of lower symmetry was looked for, except any that an order of spins or orbitals brings, so the crystal may be unstable against one.", "Through its 6 Se, Pt shares edges with 2 Pt and 4 V. Through its 8 Se, V shares faces with 2 V, and edges with 4 Pt.", "The strongest bonds, judged by their lengths, form layers, and the shortest contact between those is Se–Se at 3.69 Å.", "No lower state came from starting with parallel or opposed spins.", "Its electrons could fill whole bands, but these overlap the next by at least 1.62 eV."]}, "run_times": {"relaxation_and_ground_state": ["The learned potential PET-OMat, first guess at the structure, which DFT may not use (14 atoms): 14 s on 4 vCPUs (AMD EPYC).", "r²SCAN+rVV10 single point, 2 runs (14 atoms, 40 k-points, spin-polarised): 32 to 34 s each on 4 vCPUs (Intel Xeon).", "r²SCAN+rVV10 single point, 10 runs (light settings): from 7 s (14 atoms, 225 k-points) to 58 s (28 atoms, 96 k-points, spin-polarised) on 16 vCPUs, summing to 4.9 min.", "r²SCAN+rVV10 relaxation, 5 runs (14 atoms): from 14 s (225 k-points, 2 steps) to 28 s (225 k-points, 8 steps) on 16 vCPUs, summing to 96 s.", "r²SCAN+rVV10 single point with band energies (14 atoms, 225 k-points, bands at 147 k-points): 14 s on 16 vCPUs (AMD EPYC).", "r²SCAN+rVV10 single point with density of states (14 atoms, 96 k-points, 768-point k-mesh for the density of states): 28 s on 16 vCPUs (Intel Xeon).", "r²SCAN+rVV10+SOC single point with density of states (14 atoms, 96 k-points, 768-point k-mesh for the density of states): 46 s on 16 vCPUs (AMD EPYC).", "Together these used 2.2 vCPU-hours."]}}